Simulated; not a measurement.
{"material": "amorphous H₄₂C₂₃N₁₈Si₁₇ at 2.080 g/cm³", "nominal_atomic_percent": {"C": 23.0, "H": 42.0, "N": 18.0, "Si": 17.0}, "how_its_cells_were_made": "Learned potentials (NEPs) cooled 6 melts of about 141 atoms (starting temperature 3800 to 4000 K) at 8.2 to 35 K/ps, at the stated density. Of several coolings of each, the amorphous one of lowest energy was annealed by the learned potential PET-MAD. The amorphous ones were 6 from NEP89. VASP, in r²SCAN+rVV10 without spin, then relaxed each glass's atoms at 0 K. Springs hindered gas molecules from forming while it was hot. The density is an input. So fast a quench leaves far more dangling bonds than a real film has, and the composition may really crystallise or unmix.", "remarks": ["Some of these results are doubtful; see the notes after them."], "cell": "Number 6 of 6. One cell's values scatter about the glass's.", "atoms_in_the_cell": {"C": 32, "H": 59, "N": 25, "Si": 24}, "structure": {"method": "A learned potential's quench, last relaxed in r²SCAN+rVV10 by our DFT code.", "cubic_cell_side_angstrom": 10.543, "positions_angstrom": {"C": [[1.51, 6.21, 0.25], [0.53, 3.29, 5.73], [7.54, 5.94, 10.44], [7.37, 5.93, 1.22], [6.76, 10.07, 2.37], [5.9, 0.48, 2.83], [1.32, 9.23, 8.42], [2.9, 7.09, 2.93], [9.65, 5.99, 6.4], [8.4, 6.17, 5.56], [4.14, 8.91, 6.35], [5.12, 7.02, 5.26], [8.54, 9.24, 10.39], [0.73, 0.88, 9.47], [0.51, 6.25, 3.78], [0.4, 10.41, 8.42], [9.5, 9.62, 6.55], [6.51, 9.04, 5.35], [2.04, 5.82, 6.61], [5.07, 8.52, 5.2], [1.7, 6.15, 2.77], [8.85, 5.88, 9.74], [4.15, 6.25, 9.05], [9.86, 10.52, 7.65], [3.06, 5.65, 3.21], [3.66, 7.83, 1.87], [8.91, 1.11, 7.84], [0.42, 8.67, 1.86], [6.06, 5.75, 1.88], [3.45, 0.54, 0.53], [7.34, 0.9, 7.56], [1.35, 5.6, 1.43]], "H": [[7.5, 6.13, 6.17], [8.98, 1.39, 8.89], [5.73, 6.54, 4.49], [1.83, 7.24, 0.15], [8.32, 9.28, 9.33], [9.62, 9.37, 10.45], [5.33, 4.31, 7.19], [4.13, 6.59, 5.22], [1.74, 5.53, 7.62], [10.22, 8.81, 6.43], [9.87, 0.76, 1.41], [1.15, 8.54, 7.59], [5.34, 5.3, 1.2], [10.32, 8.11, 1.19], [4.74, 6.58, 9.9], [8.3, 8.24, 0.21], [6.66, 5.81, 9.81], [8.29, 5.42, 4.77], [2.86, 7.69, 3.83], [3.54, 0.17, 3.35], [5.55, 6.68, 6.25], [3.39, 6.99, 8.82], [8.43, 7.14, 5.08], [4.42, 8.4, 7.29], [8.54, 9.13, 6.75], [2.22, 6.89, 6.61], [8.8, 6.35, 8.76], [1.39, 0.44, 10.2], [2.37, 9.52, 8.42], [1.74, 8.39, 5.28], [4.37, 0.14, 0.96], [7.21, 7.41, 3.2], [3.13, 8.71, 1.49], [10.19, 5.77, 3.3], [3.6, 5.06, 2.48], [4.98, 8.68, 8.95], [6.15, 5.11, 2.76], [9.95, 6.95, 6.84], [1.44, 8.57, 1.53], [3.19, 5.31, 4.22], [1.33, 5.69, 9.86], [10.36, 1.14, 10.03], [6.55, 8.41, 9.41], [3.67, 5.31, 9.3], [5.65, 6.69, 2.23], [7.06, 8.41, 6.08], [9.47, 5.35, 7.26], [8.26, 6.01, 1.85], [3.92, 7.21, 1.02], [2.63, 0.22, 1.17], [3.34, 0.1, 10.08], [4.8, 6.16, 8.17], [2.99, 5.33, 6.39], [4.57, 8.23, 2.33], [5.37, 0.18, 3.73], [0.14, 9.72, 1.8], [9.65, 6.36, 10.31], [3.14, 8.52, 6.16], [1.17, 8.66, 9.35]], "N": [[5.16, 0.99, 5.66], [7.58, 3.34, 9.2], [1.23, 9.0, 4.66], [2.35, 0.75, 6.17], [9.04, 3.09, 3.51], [4.8, 2.96, 9.96], [8.92, 1.1, 1.41], [3.38, 3.04, 4.99], [8.18, 3.37, 6.33], [9.76, 3.61, 0.79], [6.96, 2.96, 1.47], [9.09, 9.02, 3.87], [2.0, 3.1, 0.12], [1.28, 3.01, 2.87], [6.21, 3.03, 4.21], [0.14, 0.86, 4.36], [4.12, 2.79, 2.19], [5.4, 3.28, 7.13], [10.4, 3.48, 8.56], [7.98, 0.96, 4.86], [4.54, 0.78, 8.21], [2.64, 2.86, 7.92], [2.69, 0.71, 3.44], [6.61, 0.89, 10.31], [5.91, 9.05, 8.98]], "Si": [[3.56, 2.39, 0.56], [9.74, 2.82, 7.03], [6.12, 0.19, 8.82], [2.19, 2.51, 6.23], [6.75, 0.26, 5.87], [4.26, 2.46, 8.38], [7.69, 0.02, 0.84], [7.87, 2.67, 4.72], [1.66, 0.11, 4.68], [0.09, 8.18, 3.61], [0.92, 3.79, 1.33], [9.34, 10.43, 4.85], [5.78, 2.34, 2.61], [3.96, 0.18, 6.63], [7.34, 8.79, 3.65], [7.15, 2.76, 7.59], [1.32, 2.63, 9.12], [0.6, 5.34, 5.52], [0.08, 2.57, 4.06], [8.67, 2.73, 1.82], [5.01, 2.64, 5.39], [2.88, 2.43, 3.35], [9.19, 4.04, 9.7], [6.5, 2.6, 10.38]]}}, "density": {"method": "It's an input.", "g_per_cm3": 2.08}, "pressure": {"method": "The static pressure at that density, in r²SCAN+rVV10 by our DFT code.", "known_error": "It was within 1.5 GPa of VASP's in 19 films. It depends on the quench, and isn't a prediction of a deposited film's stress.", "gpa": -0.2}, "thermal_conductivity": {"method": "Calculated by the harmonic theory of Allen and Feldman, in r²SCAN+rVV10 without spin, by our plane-wave PAW DFT code. That relaxed the cell's atoms again at its volume, to 0.003 eV/Å, and found its force constants by perturbation theory, at 500 eV and the k-point (¼, ¼, ¼). They were interpolated to 4×4×4 wavevectors, with the long-ranged forces of the Born charges. A mode's diffusivity sums its couplings to the others by the heat flux, and we gave that sum's delta function a Gaussian's standard deviation of 1.9 meV, which is four spacings of the lower half of the modes. The modes have Bose–Einstein statistics, and the structure is frozen at every temperature. Anharmonicity, the long free paths of sound waves, any electrons' heat and a film's interfaces are left out.", "known_error": "It failed its check, and can read far too low. For 17 films of silicon nitride, silicon and carbon at room temperature, it gave a median 0.7 of the measured value, and 0.4 to 1.0 for eight in ten. It told them apart no better than one constant does. Hydrogenated silicon came out at a third of the measured value, and a bulk diamond-like carbon at under a tenth. Three carbon films read 0.8 to 1.5 at room temperature, and 0.4 to 0.9 at 100 K.", "at_300_k_w_per_m_k": 0.896, "along_x_y_and_z_at_300_k_w_per_m_k": [1.18, 0.466, 1.04], "by_temperature_w_per_m_k": {"100 K": 0.373, "150 K": 0.568, "200 K": 0.712, "250 K": 0.817, "300 K": 0.896, "400 K": 1.0, "500 K": 1.06, "600 K": 1.1}}, "dielectric_response": {"method": "Perturbation theory in r²SCAN+rVV10 by our DFT code, on a shifted 2×2×2 mesh, with the ions' part from the harmonic modes at Γ. One soft mode can dominate that part in a cell.", "known_error": "These weren't checked against measurements, and defect levels in a quenched cell's gap can inflate them. In 16 cells the electronic constant was a median 7% above that of a method in VASP, and the static one 11%.", "electronic_dielectric_constant": 3.88, "static_dielectric_constant": 5.86, "mean_born_charges_e": {"C": -0.47, "H": 0.04, "N": -2.28, "Si": 2.89}}, "notes_on_the_results": {"remarks": ["The cells together hold free molecules, which a real film might lose: 2 C2H6, 3 CH4."]}, "run_times": ["r²SCAN+rVV10 relaxation, perturbation theory with a field and Allen–Feldman sums in our DFT code (140 atoms): 1,237 s on 16 vCPUs (Intel Xeon)."]}